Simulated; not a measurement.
{"title": "Solution and diffusion of F in amorphous Mo₂C", "host": "amorphous Mo₂C", "guest": "F", "method": "Plane-wave PAW DFT in VASP 6.6.1, as means over periodic cells of 100 to 120 atoms that learned potentials quenched. The learned potential PET-MAD-S 1.6 mapped the guest's sites and hops. r²SCAN chose among them, and relaxed the lowest site and the highest saddle. PBEsol and RPBE are single points on those structures, scaled to their own volumes of the host, and may themselves prefer others. The searches, relaxations and vibrations used 400 eV, the k-point (¼, ¼, ¼), Gaussian smearing of 0.15 eV and, for most elements, cheaper PAW files. The final single points used 500 eV, a shifted 2×2×2 mesh and smearing of 0.1 eV, extrapolated to none, with the files C_GW_new, F_GW_new, Mo_sv. Atoms were moved without spin. r²SCAN's final run was repeated from starting moments for the glass alone, and for another structure if that or a rough test of its own gained over 0.01 eV. The lower counts, and the other methods have no spin. r²SCAN favours moments, so a few μB in a cell needn't mean that the real glass is magnetic. The potential's own forces on the glass alone were subtracted from it, and we added weak springs against the glass's rearrangements, which it puts too low. Sites and tops were ranked by DFT's single points, less the potential's estimate of their further relaxation, and it also chose the steps of DFT's relaxations. The highest saddle was converged on DFT's forces, has a negative curvature along its mode, and was relaxed to both sides. The energies of the other sites and tops are r²SCAN's single points at structures that the potential relaxed, and so are too high, and can lie over the converged saddle. The chain's neighbours and jumps are all the potential's, and its sample of places is spread evenly over the potential's ranking.", "lab_check": "This sort of case hasn't been checked against measurements. For H in metallic glasses, the same calculation mostly gave barriers that were too high, by 30 to 80%, and too low a D.", "known_errors": "Six cells with H, O or F were repeated in r²SCAN in four ways: on a 3×3×3 mesh, at 600 eV with more exact PAW files, relaxed on the final settings, and in a second program (our DFT code). The activation energy of diffusion moved by at most 0.08 eV or 6%, and the solution energy by at most 0.03 eV or 14% for H, and 0.11 eV or 3% for O and F. The search can err by more. A harder map, from another seed, changed neither energy in three cells with H. In six with O or F it left the solution energy alone, and changed the activation energy by −7 to +3%, or once by −13% through a fall of the glass's own. In three with Cl it moved the solution energy by −0.9 to +0.2 eV (up to 70%), and the activation energy by −8 to +39%. Relaxing four more sites in DFT gave a lower total energy in 2 of 12 cells with O or F, by 8 and 24% of the activation energy, perhaps through falls of the glass's own. No other guest had these tests. They came before a further search, with the guest in each host atom's place, which a cell names if it had it. Between the cells of one glass, the activation energy of diffusion has a standard deviation of about 15%. The solution energy's is 0.06 eV for H in alloys and 0.2 eV in nitrides and carbides (of a typical 0.4 eV), 0.2 to 0.3 eV for N, O and F (about 10%), 0.3 to 0.4 eV for B, C and Cl (35 to 50%), and 0.2, 0.45 and 0.7 eV for He, S and Ar (about 20%). Br's is 0.7 eV, as large as its typical value. A smaller difference between two hosts may be chance.", "the_host": {"cells": "3 periodic cells with no surface, chosen from four or five for a low energy and no strong Bragg peak, though so small a cell can be partly ordered or demixed. Learned potentials quenched them from the melt (NEP89, under 1 GPa, at about 40 and 200 K/ps). The learned PET-MAD-S 1.6 annealed each briefly and kept whichever of 470 or more local disturbances, swaps of unlike atoms among them, lowered it, and r²SCAN relaxed it to about zero stress, in our DFT code, which also gave its density and modulus. Such a glass can still settle further, and a deposited film can be more porous, less pure or crystalline.", "atoms_in_a_cell": {"C": 36, "Mo": 72}, "density_g_cm3": 9.02, "rough_bulk_modulus_GPa": 280.0}, "definitions": "The guest is one added, neutral atom in a cell of fixed size. No atom is taken out, so a slow reaction with the film could end lower. Its solution energy is that of the lowest site found, over the glass and one atom's share of F₂ gas, in the same method. The activation energy of permeation is that of the highest saddle on the lowest chain of hops found that repeats without end, in whichever direction is easiest, from the same zero, and can be negative. That of diffusion is the difference of the two. Both are for a dilute guest that has found the lowest site, with no pores, surfaces or other guests, and none of the three includes vibrations. A chain restores the glass once in each period, so any easier way that leaves it changed, as by trading places with its atoms, is missed. Sites at which the potential shows that the glass has had a fall of its own aren't used. Where DFT still finds that the glass's moves at the site or the saddle lower it without the guest, that energy counts from the lower glass. The guest's own damage can hide such a fall, and none is taken out of the total energies of the chain and the other places. Vibrations are the guest's own, harmonic, with the host held, and at the saddle the two highest count. All three can be real there, since the unstable mode also moves the host. A zero-point term is to be added to its energy. D can be off by several orders of magnitude, and by most when cold. It's the chain's mean squared jump times the quantum harmonic rate from the lowest site over the highest saddle, with no tunnelling, no other sites filled and no other saddles. Its mean over the cells is geometric. A partial volume comes from the rise in pressure and the host's rough bulk modulus, and so does the estimated change at a relaxed volume, which isn't included in any value. Neighbours are at most 15% farther than the nearest atom, or 28% once each distance is divided by the sum of the two covalent radii. atoms_near gives the x, y and z from the guest, in Å, of the atoms within 3.4 Å. Charges are Bader's.", "means_over_the_cells": {"solution_energy_eV": {"r²SCAN": -2.05, "PBEsol": -1.66, "RPBE": -1.28}, "activation_energy_of_permeation_eV": {"r²SCAN": 0.18, "PBEsol": 0.53, "RPBE": 0.85}, "activation_energy_of_diffusion_eV": {"r²SCAN": 2.23, "PBEsol": 2.19, "RPBE": 2.14}, "zero-point_terms_eV": {"r²SCAN": {"solution_energy": 0.03, "activation_energy_of_permeation": 0.02, "activation_energy_of_diffusion": -0.01}}, "log10_of_D_in_m²_per_s": {"25 °C": {"r²SCAN": -44.6, "PBEsol": -43.9, "RPBE": -43.0, "spread": 1.6}, "100 °C": {"r²SCAN": -37.0, "PBEsol": -36.5, "RPBE": -35.7, "spread": 1.3}, "400 °C": {"r²SCAN": -23.6, "PBEsol": -23.3, "RPBE": -22.8, "spread": 0.7}}, "log10_of_the_ideal_gas's_pressure_in_bar_that_half_fills_the_lowest_site": {"25 °C": {"r²SCAN": -60.0, "PBEsol": -46.7, "RPBE": -33.8, "spread": 26.1}, "100 °C": {"r²SCAN": -46.1, "PBEsol": -35.5, "RPBE": -25.3, "spread": 20.9}, "400 °C": {"r²SCAN": -21.8, "PBEsol": -15.9, "RPBE": -10.2, "spread": 11.6}}}, "methods_agree_on_the_sign_of": {"solution_energy": true, "activation_energy_of_permeation": true}, "methods'_spread_as_a_%_of_the_activation_energy_of_diffusion": 4, "by_cell": {"cell 1": {"search": "On the potential, 220 starts, 100 shakes of the lower sites and 634 rough paths gave sites at 115 places over 1 Å apart, and 62 saddles. No saddles were found to join 22 of the paths that were refined, which count by their highest points. In its further search for the lowest site, 1110 starts had the guest in a host atom's place, and that atom in a hole beside it.", "solution_energy_eV": {"r²SCAN": -2.14, "PBEsol": -1.79, "RPBE": -1.34}, "activation_energy_of_permeation_eV": {"r²SCAN": 0.1, "PBEsol": 0.53, "RPBE": 0.82}, "activation_energy_of_diffusion_eV": {"r²SCAN": 2.24, "PBEsol": 2.31, "RPBE": 2.15}, "r²SCAN": {"lowest_site": {"neighbours_Å": "Mo 2.11, Mo 2.12, Mo 2.19, Mo 2.26", "charge_e": -0.79, "cell's_moment_μB": {"with_the_guest": 0.0, "glass_alone": 0.0}, "wavenumbers_per_cm": "267, 430, 467", "partial_volume_Å³": 6.6, "estimated_change_at_a_relaxed_volume_eV": -0.05, "host's_largest_move_Å": "Mo 0.36", "without_the_guest": "the glass relaxes back", "atoms_near": "Mo -0.76 -1.77 -0.86; Mo -1.91 0.91 -0.05; Mo 1.95 1.00 -0.07; Mo -0.10 0.87 2.08; C -2.07 -0.18 1.79; C 1.59 0.67 -2.21; C 2.55 -1.18 0.24; Mo 1.97 -1.25 -1.77; Mo -0.08 3.02 0.18; C -2.12 0.52 -2.12; Mo 2.19 -0.46 2.18; Mo 1.15 -2.82 0.68; Mo -0.65 -1.72 2.58; Mo -0.38 0.01 -3.24"}, "highest_saddle": {"neighbours_Å": "Mo 2.09, Mo 2.16, Mo 2.20, Mo 2.44, Mo 2.55", "charge_e": -0.82, "cell's_moment_μB": {"with_the_guest": 0.0, "glass_alone": 0.0}, "wavenumbers_per_cm": "136i, 356, 518", "partial_volume_Å³": 8.4, "estimated_change_at_a_relaxed_volume_eV": -0.08, "host's_largest_move_Å": "C 0.95", "without_the_guest": "the glass relaxes back", "atoms_near": "Mo 1.46 -1.32 -0.72; Mo -0.23 2.09 0.49; Mo -1.87 -0.73 0.89; Mo 0.62 -0.36 2.33; C -2.22 1.22 -0.10; Mo -1.26 1.00 -1.97; C -0.52 -2.22 -1.16; C 1.46 -1.91 1.30; C 2.64 0.31 -1.15; C 1.08 1.69 2.10; Mo 1.36 1.69 -2.03; Mo -0.22 -3.01 0.70; Mo 2.89 1.32 0.78"}, "total_energies_over_the_lowest_site's_on_the_searches'_settings_eV": {"an_even_sample_of_the_places": [["3 Mo", 1.16], ["4 Mo", 1.92], ["4 Mo", 2.01], ["6 Mo", 2.81], ["1 C, 4 Mo", 2.22], ["4 Mo", 2.35], ["4 Mo", 2.52], ["4 Mo", 2.56], ["4 Mo", 2.99], ["1 C, 4 Mo", 3.73]], "one_period_of_the_chain": [{"from": "4 Mo", "site_eV": 2.69, "jump_Å": 1.0, "through": "4 Mo", "converged_saddle_eV": 2.49}, {"from": "4 Mo", "site_eV": 2.51, "jump_Å": 0.1, "through": "4 Mo", "top_eV": 2.53}, {"from": "4 Mo", "site_eV": 2.48, "jump_Å": 2.2, "through": "3 Mo", "top_eV": 2.62}, {"from": "4 Mo", "site_eV": 1.12, "jump_Å": 0.8, "saddle": "none on the potential"}, {"from": "3 Mo", "site_eV": 1.16, "jump_Å": 0.2, "through": "3 Mo", "top_eV": 1.51}, {"from": "4 Mo", "site_eV": 1.47, "jump_Å": 3.1, "through": "6 Mo", "rough_path's_top_eV": 2.04}, {"from": "4 Mo", "site_eV": 1.63, "jump_Å": 1.2, "through": "4 Mo", "top_eV": 2.71}, {"from": "4 Mo", "site_eV": 2.65, "jump_Å": 0.3, "through": "4 Mo", "top_eV": 2.75}, {"from": "4 Mo", "site_eV": 1.94, "jump_Å": 1.5, "through": "4 Mo", "top_eV": 2.44}, {"from": "5 Mo", "site_eV": 2.33, "jump_Å": 0.1, "through": "5 Mo", "top_eV": 2.39}, {"from": "5 Mo", "site_eV": 2.35, "jump_Å": 3.1, "through": "5 Mo", "rough_path's_top_eV": 2.49}, {"from": "1 C, 3 Mo", "site_eV": 1.07, "jump_Å": 2.9, "through": "3 Mo", "top_eV": 2.47}, {"from": "6 Mo", "site_eV": 1.61, "jump_Å": 1.8, "through": "3 Mo", "top_eV": 2.05}, {"from": "4 Mo", "site_eV": 1.91, "jump_Å": 1.7, "through": "3 Mo", "top_eV": 2.56}, {"from": "5 Mo", "site_eV": 1.92, "jump_Å": 1.6, "through": "4 Mo", "top_eV": 2.41}, {"from": "4 Mo", "site_eV": 2.37, "jump_Å": 1.0, "through": "5 Mo", "converged_saddle_eV": 2.44}]}}}, "cell 2": {"search": "On the potential, 220 starts, 100 shakes of the lower sites and 347 rough paths gave sites at 107 places over 1 Å apart, and 74 saddles. No saddles were found to join 11 of the paths that were refined, which count by their highest points. In its further search for the lowest site, 1098 starts had the guest in a host atom's place, and that atom in a hole beside it.", "solution_energy_eV": {"r²SCAN": -1.67, "PBEsol": -1.25, "RPBE": -0.91}, "activation_energy_of_permeation_eV": {"r²SCAN": 0.42, "PBEsol": 0.74, "RPBE": 1.05}, "activation_energy_of_diffusion_eV": {"r²SCAN": 2.09, "PBEsol": 1.99, "RPBE": 1.96}, "r²SCAN": {"lowest_site": {"neighbours_Å": "Mo 2.12, Mo 2.13, Mo 2.17, Mo 2.30", "charge_e": -0.79, "cell's_moment_μB": {"with_the_guest": 0.0, "glass_alone": 0.0}, "wavenumbers_per_cm": "230, 368, 455", "partial_volume_Å³": 8.9, "estimated_change_at_a_relaxed_volume_eV": -0.08, "host's_largest_move_Å": "C 4.79", "without_the_guest": "the glass relaxes to another state, at +0.26 eV on the searches' settings", "atoms_near": "Mo 0.10 0.99 1.87; Mo -1.39 1.40 -0.80; Mo -1.03 -1.17 -1.52; Mo 1.51 -1.72 -0.17; C -0.45 -2.59 -0.04; C -1.30 -0.86 2.23; C 1.01 2.53 0.50; C 2.70 -0.05 -0.74; Mo 1.33 1.90 -1.61; Mo 1.54 -0.48 -2.68; Mo 0.26 -2.17 2.24; C -1.88 2.25 1.26; Mo 2.84 1.59 0.69; Mo -2.77 0.49 1.88"}, "highest_saddle": {"neighbours_Å": "Mo 2.04, Mo 2.06, Mo 2.24, Mo 2.36, Mo 2.49", "charge_e": -0.81, "cell's_moment_μB": {"with_the_guest": 0.0, "glass_alone": 0.0}, "wavenumbers_per_cm": "126i, 371, 593", "partial_volume_Å³": 10.4, "estimated_change_at_a_relaxed_volume_eV": -0.1, "host's_largest_move_Å": "Mo 0.71", "without_the_guest": "the glass relaxes back", "atoms_near": "Mo 0.44 1.02 -1.72; Mo -0.51 -0.13 2.00; Mo 0.27 -2.07 -0.80; Mo 2.22 -0.21 0.75; C -1.88 -1.37 -0.72; Mo -2.19 0.88 -0.81; C 0.73 -2.06 1.38; C 1.04 1.35 2.15; Mo 1.49 2.51 0.27; C 0.87 -0.95 -2.71; Mo -1.01 2.41 1.84; Mo -1.29 -1.04 -2.82; Mo -1.41 -2.64 1.33; C -1.15 2.21 -2.24"}, "total_energies_over_the_lowest_site's_on_the_searches'_settings_eV": {"an_even_sample_of_the_places": [["4 Mo", 0.76], ["5 Mo", 1.25], ["6 Mo", 1.43], ["4 Mo", 1.5], ["4 Mo", 1.58], ["2 C, 4 Mo", 1.95], ["4 Mo", 2.4], ["4 Mo", 2.56], ["1 C, 5 Mo", 2.42], ["2 C, 4 Mo", 2.94]], "one_period_of_the_chain": [{"from": "4 Mo", "site_eV": 1.87, "jump_Å": 1.5, "through": "5 Mo", "converged_saddle_eV": 2.26}, {"from": "5 Mo", "site_eV": 2.46, "jump_Å": 1.4, "through": "4 Mo", "top_eV": 2.52}, {"from": "4 Mo", "site_eV": 2.15, "jump_Å": 1.0, "through": "5 Mo", "top_eV": 2.25}, {"from": "1 C, 4 Mo", "site_eV": 2.17, "jump_Å": 0.5, "through": "1 C, 5 Mo", "top_eV": 2.24}, {"from": "1 C, 4 Mo", "site_eV": 2.2, "jump_Å": 1.9, "through": "4 Mo", "top_eV": 2.08}, {"from": "4 Mo", "site_eV": 1.25, "jump_Å": 1.5, "through": "4 Mo", "top_eV": 1.4}, {"from": "4 Mo", "site_eV": 1.33, "jump_Å": 1.1, "through": "4 Mo", "top_eV": 1.65}, {"from": "5 Mo", "site_eV": 1.62, "jump_Å": 1.7, "through": "6 Mo", "top_eV": 2.2}, {"from": "4 Mo", "site_eV": 1.32, "jump_Å": 1.6, "through": "3 Mo", "top_eV": 1.89}, {"from": "4 Mo", "site_eV": 1.86, "jump_Å": 0.8, "through": "5 Mo", "top_eV": 1.95}, {"from": "4 Mo", "site_eV": 1.7, "jump_Å": 0.7, "through": "4 Mo", "top_eV": 1.73}, {"from": "3 Mo", "site_eV": 1.04, "jump_Å": 1.5, "through": "3 Mo", "top_eV": 1.71}, {"from": "1 C, 4 Mo", "site_eV": 1.39, "jump_Å": 1.6, "through": "1 C, 5 Mo", "rough_path's_top_eV": 2.6}, {"from": "2 C, 4 Mo", "site_eV": 2.5, "jump_Å": 1.5, "saddle": "none on the potential"}, {"from": "1 C, 5 Mo", "site_eV": 1.14, "jump_Å": 1.8, "through": "5 Mo", "top_eV": 2.72}, {"from": "5 Mo", "site_eV": 2.36, "jump_Å": 1.4, "through": "5 Mo", "top_eV": 2.42}, {"from": "4 Mo", "site_eV": 1.36, "jump_Å": 0.1, "through": "4 Mo", "top_eV": 2.18}]}}}, "cell 3": {"search": "On the potential, 220 starts, 100 shakes of the lower sites and 326 rough paths gave sites at 117 places over 1 Å apart, and 48 saddles. No saddles were found to join 3 of the paths that were refined, which count by their highest points. In its further search for the lowest site, 1103 starts had the guest in a host atom's place, and that atom in a hole beside it.", "solution_energy_eV": {"r²SCAN": -2.35, "PBEsol": -1.95, "RPBE": -1.6}, "activation_energy_of_permeation_eV": {"r²SCAN": 0.01, "PBEsol": 0.33, "RPBE": 0.69}, "activation_energy_of_diffusion_eV": {"r²SCAN": 2.36, "PBEsol": 2.27, "RPBE": 2.29}, "r²SCAN": {"lowest_site": {"neighbours_Å": "Mo 2.15, Mo 2.16, Mo 2.37", "charge_e": -0.79, "cell's_moment_μB": {"with_the_guest": 0.0, "glass_alone": 0.0}, "wavenumbers_per_cm": "204, 279, 427", "partial_volume_Å³": 7.9, "estimated_change_at_a_relaxed_volume_eV": -0.07, "host's_largest_move_Å": "C 1.74", "without_the_guest": "the glass relaxes to another state, at +0.65 eV on the searches' settings", "atoms_near": "Mo 1.31 -1.56 -0.68; Mo -0.97 0.62 1.83; Mo -1.75 -0.20 -1.57; C -2.55 0.16 0.42; C 0.83 1.81 -1.78; C -0.27 -1.58 -2.28; C -0.89 -1.52 2.16; C 1.11 1.03 2.47; Mo 2.65 0.79 1.08; C 2.53 -1.23 1.12; Mo 0.65 0.14 -2.96; Mo 1.14 -1.08 2.72; Mo -2.51 -1.90 0.68; Mo 0.93 3.11 -0.22; Mo -2.37 2.26 0.13"}, "highest_saddle": {"neighbours_Å": "Mo 2.04, Mo 2.12, Mo 2.28, C 2.30, Mo 2.50, Mo 2.58", "charge_e": -0.81, "cell's_moment_μB": {"with_the_guest": 0.0, "glass_alone": 0.0}, "wavenumbers_per_cm": "115i, 331, 557", "partial_volume_Å³": 7.8, "estimated_change_at_a_relaxed_volume_eV": -0.07, "host's_largest_move_Å": "Mo 0.41", "without_the_guest": "the glass relaxes back", "atoms_near": "Mo -0.20 -1.70 -1.10; Mo 1.53 1.38 0.49; Mo -2.17 -0.13 0.70; C -0.68 1.00 1.95; Mo -1.06 2.26 -0.03; Mo -0.20 -1.49 2.10; C 0.32 -0.31 -2.56; Mo 2.51 -0.78 -1.31; C -1.72 -2.29 0.69; Mo 0.46 1.84 -2.27; Mo 2.37 -1.43 1.30; Mo -1.89 0.12 -2.47; C 2.45 1.32 -1.52"}, "total_energies_over_the_lowest_site's_on_the_searches'_settings_eV": {"an_even_sample_of_the_places": [["5 Mo", 1.19], ["4 Mo", 2.24], ["3 Mo", 1.92], ["1 C, 4 Mo", 2.1], ["4 Mo", 2.2], ["5 Mo", 2.56], ["1 C, 4 Mo", 3.12], ["4 Mo", 3.19], ["4 Mo", 3.13], ["4 Mo", 3.84]], "one_period_of_the_chain": [{"from": "6 Mo", "site_eV": 2.24, "jump_Å": 1.8, "through": "1 C, 4 Mo", "converged_saddle_eV": 2.47}, {"from": "5 Mo", "site_eV": 2.12, "jump_Å": 0.1, "through": "5 Mo", "top_eV": 2.12}, {"from": "5 Mo", "site_eV": 1.92, "jump_Å": 0.7, "through": "5 Mo", "top_eV": 2.24}, {"from": "4 Mo", "site_eV": 2.18, "jump_Å": 1.6, "through": "3 Mo", "top_eV": 2.65}, {"from": "5 Mo", "site_eV": 2.47, "jump_Å": 1.9, "through": "5 Mo", "top_eV": 2.55}, {"from": "4 Mo", "site_eV": 1.27, "jump_Å": 0.7, "through": "5 Mo", "top_eV": 1.35}, {"from": "3 Mo", "site_eV": 1.17, "jump_Å": 1.5, "through": "4 Mo", "top_eV": 1.1}, {"from": "4 Mo", "site_eV": 1.03, "jump_Å": 1.9, "through": "5 Mo", "top_eV": 1.92}, {"from": "5 Mo", "site_eV": 0.86, "jump_Å": 2.5, "through": "4 Mo", "top_eV": 2.76}, {"from": "4 Mo", "site_eV": 2.24, "jump_Å": 0.1, "through": "4 Mo", "top_eV": 2.25}, {"from": "4 Mo", "site_eV": 2.22, "jump_Å": 1.3, "through": "5 Mo", "top_eV": 2.14}, {"from": "3 Mo", "site_eV": 1.65, "jump_Å": 3.3, "through": "1 C, 3 Mo", "rough_path's_top_eV": 2.69}]}}}}, "doubts": ["Some of these results are doubtful; see the notes after them."], "notes_on_the_results": {"doubts": ["In cell 2, at the lowest site one of the host's C atoms has moved 4.8 Å, to another place. The search can miss lower sites of that sort, and the way to this one wasn't calculated.", "In cell 3, at the lowest site one of the host's C atoms has moved 1.7 Å, to another place. The search can miss lower sites of that sort, and the way to this one wasn't calculated."]}, "run_times": ["r²SCAN relaxation of the glass alone, in VASP, 3 runs (108 atoms): 437 to 522 s each on 16 vCPUs (AMD EPYC, Intel Xeon).", "a map of the guest's sites and hops on the learned potential PET-MAD-S 1.6, 3 runs (109 atoms): 4,887 to 6,451 s each on 32 vCPUs (AMD EPYC, Intel Xeon).", "r²SCAN single points, relaxations and vibrations at the guest's sites, in VASP, 5 runs (109 atoms): 684 to 3,300 s each on 32 vCPUs (AMD EPYC, Intel Xeon).", "final r²SCAN single point without spin, in VASP, 10 runs (108 to 109 atoms): 743 to 1,496 s each on 32 vCPUs (AMD EPYC, Intel Xeon).", "final r²SCAN single point with spin, in VASP, 3 runs (108 atoms): 2,179 to 2,571 s each on 32 vCPUs (Intel Xeon).", "r²SCAN single points with and without spin, in VASP, 7 runs (109 atoms): 415 to 1,106 s each on 16 vCPUs (AMD EPYC, Intel Xeon).", "final PBEsol single point without spin, in VASP, 10 runs (108 to 109 atoms): 305 to 652 s each on 32 vCPUs (AMD EPYC).", "final RPBE single point without spin, in VASP, 10 runs (108 to 109 atoms): 336 to 696 s each on 32 vCPUs (AMD EPYC, Intel Xeon).", "r²SCAN relaxation of the glass with its guest taken out, in VASP, 9 runs (108 atoms): 433 to 1,024 s each on 16 vCPUs (AMD EPYC, Intel Xeon).", "r²SCAN single points, saddles and vibrations along the guest's chains of hops, in VASP, 3 runs (109 atoms): 4,698 to 6,875 s each on 32 vCPUs (AMD EPYC).", "the guest in the host's atoms' places, on the learned potential PET-MAD-S 1.6, 3 runs (109 atoms): 1,806 to 2,122 s each on 32 vCPUs (AMD EPYC, Intel Xeon).", "r²SCAN single points of the guest's gas or crystal, in VASP (2 atoms): 250 s on 16 vCPUs (Intel Xeon).", "PBEsol single points of the guest's gas or crystal, in VASP (2 atoms): 228 s on 16 vCPUs (AMD EPYC).", "RPBE single points of the guest's gas or crystal, in VASP (2 atoms): 241 s on 16 vCPUs (AMD EPYC)."]}